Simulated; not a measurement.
{"formula": "Bi2Ga2Cr2O9", "space_group": "Pbam", "property": "relaxed structure and formation energy", "method": {"name": "r²SCAN+U (U = 1 eV on Cr)", "program": "dft", "known_error": "On oxides and halides with a U in our tests, it missed measured formation enthalpies by 0.03 eV per atom and volumes by 1% on average. Its competing phases and elements may have used any of our builds. Put on one zero, their energies agreed within 0.13 meV per atom in nine of ten, but about one magnetic run in fifty ended in another state."}, "notes": ["A learned potential took the relaxation's first steps, and DFT finished it. No distortion of lower symmetry was looked for, except any that an order of spins or orbitals brings, so the crystal may be unstable against one.", "The values with spin–orbit coupling rest on a further run, with no atom moved and the spins started along c. All the others leave it out. In our tests on four compounds of Pb, formation energies lay 0.12 eV per atom below measured enthalpies on average without the coupling, and 0.03 below with it.", "The hull is built from a list of measured and predicted phases of these elements, in the same method. Most of those were relaxed by a learned potential and then loosely by DFT, which in a few left the potential's cell as it was.", "The energies of the metals with a U, and of O₂, F₂ and Cl₂, each have a shift that is fitted to measured formation enthalpies.", "A label such as O1 counts that element's sites, in the structure's order.", "Our list of phases has no other structure of this formula, so none was compared.", "Its gap is called direct or indirect in the zone of the magnetic cell, which is twice as large as the crystal's primitive cell and folds its bands.", "In our tests on oxides, the gap in r²SCAN with a U missed measured ones by 0.5 eV on average, and was about as often too wide as too narrow.", "With spin–orbit coupling a gap in r²SCAN+U is usually too narrow, so it needn't be nearer the real one than the gap without.", "r²SCAN+U can choose the wrong magnetic order, or give one to a crystal that really has none."], "caution": "Some of these results are doubtful; see the notes after them.", "structure": {"cell": {"a": 7.99, "b": 8.295, "c": 5.909}, "sites": [["Bi", "4g", 0.1746, 0.3301, 0], ["Ga", "4h", 0.1485, 0.6637, 0.5], ["Cr", "4e", 0, 0, 0.2574], ["O", "2d", 0, 0.5, 0.5], ["O", "4g", 0.1468, 0.0708, 0], ["O", "4h", 0.1339, 0.0935, 0.5], ["O", "8i", 0.1302, 0.7935, 0.2435]], "relaxed_in": "r²SCAN+U (U = 1 eV on Cr)", "before_relaxation": {"source": "a guess, made by putting other elements into another crystal's structure, and relaxing or resizing it with learned potentials", "space_group": "Pbam", "cell": {"a": 7.93, "b": 8.326, "c": 5.936}, "sites": [["Bi", "4g", 0.1733, 0.3283, 0], ["Ga", "4h", 0.1479, 0.665, 0.5], ["Cr", "4e", 0, 0, 0.2553], ["O", "2d", 0, 0.5, 0.5], ["O", "4g", 0.1487, 0.0681, 0], ["O", "4h", 0.1338, 0.0904, 0.5], ["O", "8i", 0.1261, 0.7916, 0.2412]]}}, "values": {"formation_energy_eV_per_atom": -2.001, "energy_above_hull_meV_per_atom": 0, "band_gap_eV": 2.05, "gap_is_direct": false, "least_direct_gap_eV": 2.09, "density_g_per_cm3": 6.83, "volume_Å3_per_atom": 13.06, "magnetic_order": "antiferromagnetic", "kind_of_order_is_decided_in_this_method": true, "net_moment_μB_per_formula_unit": 0.0, "formation_energy_with_spin_orbit_eV_per_atom": -1.944, "band_gap_with_spin_orbit_eV": 1.92, "dimensions_of_bonding": 3, "is_polar": false, "nearest_neighbours_Å": {"Ga–O": 1.8, "Cr–O": 1.95, "Bi–O": 2.14}, "neighbours": {"Bi": "6 O (3 at 2.14 to 2.16, 1 at 2.45 and 2 at 3.01 Å) [4 more O at 3.56 Å]", "Ga": "4 O (1 at 1.80, 1 at 1.83 and 2 at 1.87 Å) [GaO₄ tetrahedron, angles 105 to 113°]", "Cr": "6 O (2 at 1.95 and 4 at 2.01 Å) [CrO₆ octahedron, angles 82 to 97°]", "O1": "2 Ga at 1.80 Å (180° apart)", "O2": "2 Cr at 2.01 Å and 2 Bi at 2.16 and 2.45 Å", "O3": "1 Ga at 1.83 Å and 2 Cr at 1.95 Å", "O4": "1 Ga at 1.87 Å, 1 Cr at 2.01 Å and 2 Bi at 2.14 and 3.01 Å"}, "shortest_distances_of_other_pairs_Å": {"Cr–Cr": 2.87, "Bi–Cr": 3.33, "Ga–Cr": 3.35, "Bi–Ga": 3.55, "Ga–Ga": 3.61, "Bi–Bi": 3.97}, "lowest_mixture_of_other_formulas": [{"formula": "Bi2Ga4O9", "space_group": "Pbam", "share_of_atoms": 0.5, "formation_energy_eV_per_atom": -1.929, "structure_is_from": "the Materials Project"}, {"formula": "Cr2O3", "space_group": "R-3c", "share_of_atoms": 0.333, "formation_energy_eV_per_atom": -2.375, "structure_is_from": "the Materials Project"}, {"formula": "Bi2O3", "space_group": "P2_1/c", "share_of_atoms": 0.167, "formation_energy_eV_per_atom": -1.373, "structure_is_from": "the Materials Project"}], "energy_above_that_mixture_meV_per_atom": -16}, "notes_on_the_results": {"notes": ["Through its 6 O, Bi shares edges with 2 Bi and 4 Cr, and corners with 2 Bi (Bi–O–Bi 139°) and 4 Ga. Through its 4 O, Ga shares corners with 4 Bi, 1 Ga (Ga–O–Ga 180°) and 4 Cr. Through its 6 O, Cr shares edges with 4 Bi and 2 Cr, and corners with 4 Ga.", "The formation energy is relative to rhombohedral Bi, α-Ga, Cr's fitted energy and O₂'s fitted energy.", "The relaxed crystal is itself among the listed phases, one built by analogy with a form of Bi₂Fe₂Ga₂O₉.", "In rougher runs, whose k-points may differ, another magnetic order lies only 2.1 meV per Cr above the one that is given, and has a gap in r²SCAN+U that is about 0.4 eV wider.", "Occupations of the d shells' natural orbitals, out of 1 for each spin, with U = 1 eV on Cr: Cr, majority 0.98 × 3, 0.31, 0.29 and minority 0.24, 0.23, 0.09 × 3.", "Its band edges weren't searched for again with spin–orbit coupling, so its gap with that may be too wide."]}, "run_times": {"relaxation_and_ground_state": ["The learned potential PET-OMat, first guess at the structure, which DFT may not use (30 atoms): 10 s on 4 vCPUs (AMD EPYC).", "r²SCAN+U single point, 6 runs (30 atoms): from 18 s (24 k-points, light settings) to 34 s (24 k-points, spin-polarised, light settings) on 4 vCPUs (AMD EPYC), summing to 2.6 min.", "r²SCAN+U single point, 15 runs (spin-polarised): from 11 s (30 atoms, 36 k-points, light settings) to 54 s (60 atoms, 64 k-points) on 16 vCPUs (AMD EPYC), summing to 5.5 min.", "r²SCAN+U relaxation, 3 runs (spin-polarised): from 24 s (30 atoms, 24 k-points, 6 steps) to 31 s (60 atoms, 18 k-points, 5 steps) on 16 vCPUs (AMD EPYC), summing to 81 s.", "r²SCAN+U single point with band energies, 4 runs (60 atoms, spin-polarised): from 37 s (8 k-points, bands at 14 k-points) to 90 s (64 k-points, bands at 47 k-points) on 16 vCPUs (AMD EPYC), summing to 3.8 min.", "r²SCAN+U+SOC single point with band energies (60 atoms, 8 k-points, bands at 14 k-points): 2.5 min on 16 vCPUs (AMD EPYC).", "Together these used 3.7 vCPU-hours."]}}